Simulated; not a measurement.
{"material": "LaNi₃ on InGaAs₂(110)", "family": "metallic compounds on III–V and II–VI semiconductors", "design": {"semiconductor": "InGaAs2", "face": "(110)", "contact": "LaNi3"}, "name": "LaNi₃ on InGaAs₂(110)", "semiconductor": "InGaAs2", "semiconductor_face": "(110)", "contact": "LaNi3", "contact_structure": "relaxed from COD 1539220", "contact_space_group": "R-3m", "spin": "none, so any magnetic order is left out", "terminating_element": null, "segregated_element": null, "method": "Periodic cells of alternating semiconductor and contact, each with two interfaces and its own orientation of the contact, which takes the strain. The learned potential PET-MAD chose each cell's endings and arrangement. Our DFT code then relaxed all but the semiconductor's middle in r²SCAN (PAW, 480 eV). A barrier joins r²SCAN's Fermi level to the bulk's HSE06 band edges through the electrostatic potential in that middle, with spin–orbit coupling in the valence edge. It and the interface energy are means of the cell's two interfaces. The interface energy is against the bulk semiconductor and the strained contact, whose strain energy is the learned potential's, at the chemical potentials given, which are in the middle of any range that is left free, and against the pure element for any added atoms. That with no reservoir has each cell at the potentials that favour it least, of those that the two crystals allow with the difference between the two mixed elements held as given. A relaxation has settled once its forces are under 0.12 eV/Å and the next step promises under 0.03 eV, or once they are under 0.35 eV/Å and two steps have gained under 0.03 eV.", "check_against_measurements": {"summary": "This method failed its comparison with measurements on such contacts. Against 47 published barriers of cleanly laid contacts on III–V crystals, nearly all pure metals and two on an antimony-covered face, it was 0.30 eV off (root mean square), and 0.19 eV too low on average. The difference between two contacts on one crystal was 0.22 eV off, which is worse than the 0.17 eV of predicting none, though the difference between two semiconductors under one metal did beat that. These compounds, the ordered alloys and interface energies are unchecked. So these values are this method's, and aren't known to be a real contact's.", "properties": {}}, "notes": ["arsenic's chemical potential is against its layers as r²SCAN relaxed them, which lie much further apart than in grey arsenic", "every interface is clean and at 0 K; the search lets the outer 3 to 4 Å of each crystal mix, which for a reactive metal can take up most or all of the contact, as that may be only 11 Å thick", "the search is short and can miss the lowest arrangement, and the barriers have no image lowering or band bending", "the k-mesh is shifted to leave out the zone's centre, so states at a band's very edge aren't sampled; a negative barrier means that the Fermi level lies in the band, and its size is rough", "VASP supplied the band edges' small steps from the k-mesh to the true extrema, and the spin–orbit shift", "the two mixed elements' chemical potentials differ as the energies of formation of InAs and GaAs do, or as nearly as the contact allows", "InGaAs₂ is an ordered crystal, which stands for the alloy with equal parts"], "caution": "Some of these results are doubtful; see the notes after them.", "electron_barrier_eV": -0.06, "hole_barrier_eV": 0.58, "hse06_band_gap_eV": 0.52, "interface_energy_J_per_m2": -1.59, "interface_energy_with_no_reservoir_J_per_m2": -1.11, "values_are": "means over the cells", "cells_without_a_result": 0, "barrier_standard_error_eV": 0.14, "barrier_standard_error_is": "from the 0.14 eV by which such a contact's cells usually scatter", "chemical_potentials_against_the_elements_eV": {"In": -0.36, "Ga": -0.49, "As": -0.36, "La": -0.52, "Ni": -0.17}, "cells": [{"contact_face": "(0001)", "contact_strains_percent": [-4.3, -5.5], "area_angstrom2": 98.4, "formula": "As53Ga26In24La41Ni95", "electron_barrier_eV": -0.06, "hole_barrier_eV": 0.58, "interface_energy_J_per_m2": -1.59, "depth_of_the_deepest_atom_whose_bonding_differs_from_the_bulks_angstrom": 4.1, "k_mesh": [4, 2, 1], "largest_force_eV_per_angstrom": 0.053, "relaxation_settled": true, "thickest_mixed_layer_angstrom": 8.2, "contact_atoms": 136, "contact_atoms_over_3.6_angstrom_from_the_semiconductors": 92, "structure_from_the_learned_potential": {"lattice_angstrom": [[-8.308, 0.0, 0.0], [-4.154, -11.84, 0.0], [-2.06, 5.007, 49.519]], "species": ["Ni", "Ni", "Ni", "Ni", "Ni", "Ni", "Ni", "Ni", "Ni", "Ni", "Ni", "Ni", "Ni", "Ni", "Ni", "La", "Ga", "Ni", "Ni", "La", "La", "La", "La", "Ni", "Ni", "As", "As", "As", "As", "As", "La", "La", "La", "La", "Ga", "Ga", "In", "La", "As", "As", "As", "In", "In", "Ni", "In", "As", "Ga", "As", "Ga", "Ga", "Ga", "As", "As", "As", "In", "As", "In", "As", "In", "As", "In", "Ga", "As", "Ga", "As", "Ga", "As", "Ga", "As", "As", "In", "As", "In", "As", "In", "As", "In", "Ga", "As", "Ga", "As", "Ga", "As", "Ga", "As", "As", "In", "As", "In", "As", "In", "As", "In", "Ga", "As", "Ga", "As", "Ga", "As", "Ga", "As", "As", "As", "As", "In", "In", "In", "In", "As", "Ga", "Ga", "Ga", "As", "As", "Ga", "As", "As", "La", "As", "In", "Ga", "In", "Ga", "As", "In", "Ni", "In", "As", "La", "La", "La", "La", "La", "As", "As", "As", "As", "As", "La", "Ni", "Ni", "Ni", "Ni", "As", "La", "La", "La", "La", "Ga", "Ni", "Ni", "Ni", "Ni", "Ni", "Ni", "Ni", "Ni", "Ni", "Ni", "Ni", "Ni", "Ni", "Ni", "Ni", "Ni", "Ni", "Ni", "Ni", "Ni", "La", "La", "La", "La", "La", "Ni", "Ni", "Ni", "Ni", "Ni", "Ni", "Ni", "Ni", "Ni", "Ni", "Ni", "Ni", "Ni", "Ni", "Ni", "Ni", "Ni", "Ni", "Ni", "Ni", "La", "La", "La", "La", "La", "Ni", "Ni", "Ni", "Ni", "Ni", "La", "La", "La", "La", "La", "Ni", "Ni", "Ni", "Ni", "Ni", "Ni", "Ni", "Ni", "Ni", "Ni", "Ni", "Ni", "Ni", "Ni", "Ni", "Ni", "Ni", "Ni", "Ni", "Ni", "La", "La", "La", "La", "La", "Ni", "Ni", "Ni", "Ni", "Ni"], "cartesian_positions_angstrom": [[-6.362, -3.982, -17.364], [-8.427, -0.473, -17.26], [-6.319, -6.406, -17.271], [-2.147, -4.001, -17.276], [-6.341, -11.136, -17.181], [-4.255, -7.549, -17.204], [-2.189, -1.651, -17.2], [-10.504, -8.799, -17.155], [-10.44, -6.419, -17.159], [-4.262, -2.794, -17.184], [-6.344, -1.62, -17.184], [-6.324, -8.76, -17.122], [-8.427, -5.212, -17.16], [-10.506, -11.156, -17.082], [-8.418, -9.984, -17.069], [-8.611, -2.597, -15.346], [-6.786, -5.155, -15.37], [-5.849, -2.974, -15.32], [-2.978, -7.724, -15.24], [-4.546, -10.16, -15.209], [-3.58, -4.893, -15.203], [-4.028, -0.42, -15.189], [-8.234, -7.87, -15.118], [-5.374, -7.11, -15.132], [-10.058, -9.888, -15.071], [-1.081, -0.502, -13.22], [-5.109, -2.839, -13.216], [-9.554, -5.009, -13.113], [-5.69, -8.031, -13.048], [-9.312, -10.209, -12.887], [-11.065, -7.777, -12.496], [-6.722, -5.369, -12.196], [-6.652, -0.746, -11.852], [-2.642, -2.469, -11.768], [-5.479, -11.235, -10.942], [-10.02, -5.266, -10.645], [-4.276, -6.388, -9.879], [-8.174, -9.867, -9.999], [-8.29, -6.776, -9.739], [-4.484, -1.171, -9.647], [-8.383, -1.176, -9.355], [-6.21, -3.376, -9.588], [-3.879, -9.382, -9.558], [-2.382, -0.469, -8.943], [-1.86, -3.137, -8.862], [-5.998, -10.244, -7.642], [-8.308, -5.998, -7.332], [-10.276, -10.317, -7.482], [-4.165, -0.076, -7.31], [-4.326, -6.004, -7.254], [-8.19, 0.068, -7.198], [-6.316, -4.523, -7.215], [-2.148, -4.794, -6.977], [-8.308, -7.283, -5.193], [-10.385, -8.88, -5.193], [-4.154, -7.283, -5.193], [-6.231, -8.88, -5.193], [-4.154, -1.363, -5.193], [-6.231, -2.96, -5.193], [-8.308, -1.363, -5.193], [-2.077, -2.96, -5.193], [-8.308, -5.92, -3.116], [-10.385, -10.478, -3.116], [-4.154, -5.92, -3.116], [-6.231, -10.478, -3.116], [-4.154, 0.0, -3.116], [-6.231, -4.557, -3.116], [-8.308, 0.0, -3.116], [-2.077, -4.557, -3.116], [-8.308, -7.283, -1.038], [-10.385, -8.88, -1.038], [-4.154, -7.283, -1.038], [-6.231, -8.88, -1.038], [-4.154, -1.363, -1.038], [-6.231, -2.96, -1.038], [-8.308, -1.363, -1.038], [-2.077, -2.96, -1.038], [-8.308, -5.92, 1.038], [-10.385, -10.478, 1.038], [-4.154, -5.92, 1.038], [-6.231, -10.478, 1.038], [-4.154, 0.0, 1.038], [-6.231, -4.557, 1.038], [-8.308, 0.0, 1.038], [-2.077, -4.557, 1.038], [-8.308, -7.283, 3.116], [-10.385, -8.88, 3.116], [-4.154, -7.283, 3.116], [-6.231, -8.88, 3.116], [-4.154, -1.363, 3.116], [-6.231, -2.96, 3.116], [-8.308, -1.363, 3.116], [-2.077, -2.96, 3.116], [-8.308, -5.92, 5.193], [-10.385, -10.478, 5.193], [-4.154, -5.92, 5.193], [-6.231, -10.478, 5.193], [-4.154, 0.0, 5.193], [-6.231, -4.557, 5.193], [-8.308, 0.0, 5.193], [-2.077, -4.557, 5.193], [-4.154, -7.314, 7.174], [-8.292, -7.31, 7.19], [-8.291, -1.402, 7.214], [-10.373, -8.859, 7.232], [-6.212, -8.873, 7.275], [-2.086, -2.951, 7.293], [-6.266, -3.058, 7.342], [-4.187, -1.322, 7.5], [-4.342, -6.088, 9.245], [-8.188, -0.043, 9.245], [-8.323, -6.097, 9.302], [-2.156, -4.726, 9.317], [-10.417, -10.334, 9.357], [-8.229, -11.453, 9.47], [-6.034, -10.358, 9.467], [-6.382, -4.581, 9.504], [-4.245, -2.861, 10.394], [-8.134, -1.227, 11.422], [-8.618, -7.33, 11.623], [-4.226, -6.669, 11.629], [-11.088, -9.09, 11.627], [-5.652, -10.406, 11.932], [-3.803, -0.287, 11.915], [-1.967, -4.704, 12.048], [-11.943, -11.23, 12.912], [-5.976, -1.686, 13.075], [-6.284, -7.24, 13.116], [-1.589, -1.292, 13.791], [-8.869, -9.963, 13.941], [-4.106, -5.351, 14.494], [-8.312, -5.529, 14.704], [-4.68, -9.206, 14.725], [-7.045, 0.021, 15.075], [-10.327, -7.72, 15.371], [-2.03, -3.512, 15.793], [-6.21, -3.924, 15.944], [-6.89, -11.016, 15.928], [-4.749, -1.468, 16.521], [-2.699, -7.17, 17.513], [-6.617, -5.484, 17.574], [-9.244, -4.997, 17.546], [-5.996, -9.718, 17.655], [-5.064, -7.451, 17.688], [-8.128, -7.903, 17.689], [-8.248, -2.359, 17.717], [-11.48, -10.138, 17.883], [-3.723, -4.615, 18.086], [-3.195, 0.083, 18.555], [-5.645, -1.367, 19.372], [-7.837, -4.988, 19.541], [-9.88, -6.153, 19.563], [-3.592, -2.398, 19.57], [-9.662, -10.926, 19.612], [-5.798, -3.725, 19.565], [-9.86, -8.532, 19.682], [-5.626, -8.535, 19.714], [-5.761, -6.164, 19.68], [-3.615, -7.316, 19.698], [-1.52, -1.341, 19.722], [-5.532, -10.854, 19.756], [-7.675, -9.703, 19.735], [-1.544, -3.736, 19.68], [-7.682, -0.25, 19.741], [-4.983, -7.323, 21.735], [-9.17, -4.972, 21.668], [-5.006, -2.539, 21.591], [-0.774, -0.207, 21.766], [-9.116, -9.695, 21.709], [-3.524, -9.679, 21.666], [-7.762, -7.31, 21.582], [-3.636, -4.906, 21.622], [-7.727, -2.591, 21.556], [-3.548, -0.208, 21.668], [-6.389, -4.949, 21.671], [-2.189, -2.589, 21.722], [-6.283, -0.228, 21.712], [-6.279, -9.656, 21.791], [-10.537, -7.251, 21.726], [-3.588, -7.296, 23.767], [-7.752, -4.939, 23.707], [-3.594, -2.577, 23.714], [-7.713, -0.217, 23.765], [-7.73, -9.675, 23.759], [-5.672, -6.117, 23.745], [-1.509, -3.765, 23.741], [-5.646, -1.402, 23.73], [-5.636, -10.866, 23.802], [-9.808, -8.49, 23.747], [-5.651, -8.482, 23.804], [-9.818, -6.116, 23.756], [-5.665, -3.749, 23.695], [-1.495, -1.396, 23.771], [-9.792, -10.866, 23.766], [-3.558, -9.675, 25.21], [-7.739, -7.299, 25.18], [-3.588, -4.931, 25.18], [-7.723, -2.589, 25.164], [-3.573, -0.221, 25.208], [-4.959, -7.296, 26.0], [-9.115, -4.939, 25.995], [-4.958, -2.583, 25.992], [-0.791, -0.216, 26.005], [-9.107, -9.677, 25.995], [-6.341, -4.94, 26.819], [-2.177, -2.593, 26.825], [-6.333, -0.219, 26.817], [-6.337, -9.673, 26.799], [-10.488, -7.29, 26.822], [-4.258, -8.478, 28.213], [-8.414, -6.117, 28.258], [-4.255, -3.76, 28.263], [-8.409, -1.394, 28.227], [-8.413, -10.862, 28.247], [-4.256, -6.121, 28.241], [-8.413, -3.767, 28.244], [-4.256, -1.4, 28.233], [-4.256, -10.862, 28.243], [-8.409, -8.493, 28.225], [-6.329, -7.299, 28.253], [-2.175, -4.94, 28.291], [-6.325, -2.581, 28.249], [-2.182, -0.213, 28.214], [-10.48, -9.673, 28.222], [-3.538, -9.601, 30.221], [-7.733, -7.314, 30.256], [-3.587, -4.972, 30.307], [-7.712, -2.598, 30.244], [-3.546, -0.251, 30.258], [-6.334, -0.196, 30.412], [-6.326, -9.674, 30.341], [-10.468, -7.275, 30.421], [-6.326, -4.94, 30.415], [-2.179, -2.609, 30.45], [-4.898, -7.287, 30.287], [-9.088, -4.913, 30.334], [-4.928, -2.568, 30.288], [-0.837, -0.248, 30.239], [-9.121, -9.646, 30.267]]}, "structure_relaxed_in_r2scan": {"lattice_angstrom": [[-8.308, 0.0, 0.0], [-4.154, -11.84, 0.0], [-2.063, 5.004, 49.63]], "species": ["Ni", "Ni", "Ni", "Ni", "Ni", "Ni", "Ni", "Ni", "Ni", "Ni", "Ni", "Ni", "Ni", "Ni", "Ni", "La", "Ga", "Ni", "Ni", "La", "La", "La", "La", "Ni", "Ni", "As", "As", "As", "As", "As", "La", "La", "La", "La", "Ga", "Ga", "In", "La", "As", "As", "As", "In", "In", "Ni", "In", "As", "Ga", "As", "Ga", "Ga", "Ga", "As", "As", "As", "In", "As", "In", "As", "In", "As", "In", "Ga", "As", "Ga", "As", "Ga", "As", "Ga", "As", "As", "In", "As", "In", "As", "In", "As", "In", "Ga", "As", "Ga", "As", "Ga", "As", "Ga", "As", "As", "In", "As", "In", "As", "In", "As", "In", "Ga", "As", "Ga", "As", "Ga", "As", "Ga", "As", "As", "As", "As", "In", "In", "In", "In", "As", "Ga", "Ga", "Ga", "As", "As", "Ga", "As", "As", "La", "As", "In", "Ga", "In", "Ga", "As", "In", "Ni", "In", "As", "La", "La", "La", "La", "La", "As", "As", "As", "As", "As", "La", "Ni", "Ni", "Ni", "Ni", "As", "La", "La", "La", "La", "Ga", "Ni", "Ni", "Ni", "Ni", "Ni", "Ni", "Ni", "Ni", "Ni", "Ni", "Ni", "Ni", "Ni", "Ni", "Ni", "Ni", "Ni", "Ni", "Ni", "Ni", "La", "La", "La", "La", "La", "Ni", "Ni", "Ni", "Ni", "Ni", "Ni", "Ni", "Ni", "Ni", "Ni", "Ni", "Ni", "Ni", "Ni", "Ni", "Ni", "Ni", "Ni", "Ni", "Ni", "La", "La", "La", "La", "La", "Ni", "Ni", "Ni", "Ni", "Ni", "La", "La", "La", "La", "La", "Ni", "Ni", "Ni", "Ni", "Ni", "Ni", "Ni", "Ni", "Ni", "Ni", "Ni", "Ni", "Ni", "Ni", "Ni", "Ni", "Ni", "Ni", "Ni", "Ni", "La", "La", "La", "La", "La", "Ni", "Ni", "Ni", "Ni", "Ni"], "cartesian_positions_angstrom": [[-6.349, -3.993, -17.394], [-8.428, -0.474, -17.313], [-6.311, -6.392, -17.308], [-2.14, -4.005, -17.337], [-6.347, -11.138, -17.218], [-4.241, -7.555, -17.266], [-2.188, -1.65, -17.231], [-10.502, -8.793, -17.202], [-10.429, -6.419, -17.212], [-4.258, -2.797, -17.221], [-6.348, -1.632, -17.239], [-6.323, -8.746, -17.152], [-8.414, -5.206, -17.178], [-10.506, -11.155, -17.15], [-8.42, -9.973, -17.101], [-8.588, -2.609, -15.357], [-6.776, -5.162, -15.372], [-5.836, -2.964, -15.364], [-2.982, -7.722, -15.281], [-4.521, -10.154, -15.256], [-3.598, -4.914, -15.218], [-4.057, -0.438, -15.182], [-8.254, -7.827, -15.097], [-5.389, -7.149, -15.216], [-9.999, -9.88, -15.128], [-1.041, -0.505, -13.28], [-5.139, -2.875, -13.236], [-9.562, -5.002, -13.146], [-5.646, -8.0, -13.079], [-9.308, -10.253, -12.91], [-11.045, -7.771, -12.526], [-6.733, -5.381, -12.173], [-6.68, -0.77, -11.818], [-2.698, -2.353, -11.767], [-5.557, -11.311, -10.976], [-10.026, -5.107, -10.674], [-3.687, -6.739, -9.63], [-8.237, -9.898, -10.014], [-8.526, -6.829, -9.722], [-4.586, -1.19, -9.603], [-8.433, -1.218, -9.292], [-6.386, -3.347, -9.59], [-3.964, -9.574, -9.672], [-2.446, -0.506, -8.946], [-2.007, -3.094, -8.82], [-6.006, -10.27, -7.63], [-8.336, -5.993, -7.336], [-10.261, -10.319, -7.463], [-4.204, -0.103, -7.311], [-4.325, -5.979, -7.243], [-8.169, 0.084, -7.198], [-6.327, -4.542, -7.239], [-2.148, -4.776, -6.944], [-8.308, -7.283, -5.193], [-10.385, -8.88, -5.193], [-4.154, -7.283, -5.193], [-6.231, -8.88, -5.193], [-4.154, -1.363, -5.193], [-6.231, -2.96, -5.193], [-8.308, -1.363, -5.193], [-2.077, -2.96, -5.193], [-8.308, -5.92, -3.116], [-10.385, -10.478, -3.116], [-4.154, -5.92, -3.116], [-6.231, -10.478, -3.116], [-4.154, 0.0, -3.116], [-6.231, -4.557, -3.116], [-8.308, 0.0, -3.116], [-2.077, -4.557, -3.116], [-8.308, -7.283, -1.038], [-10.385, -8.88, -1.038], [-4.154, -7.283, -1.038], [-6.231, -8.88, -1.038], [-4.154, -1.363, -1.038], [-6.231, -2.96, -1.038], [-8.308, -1.363, -1.038], [-2.077, -2.96, -1.038], [-8.308, -5.92, 1.038], [-10.385, -10.478, 1.038], [-4.154, -5.92, 1.038], [-6.231, -10.478, 1.038], [-4.154, 0.0, 1.038], [-6.231, -4.557, 1.038], [-8.308, 0.0, 1.038], [-2.077, -4.557, 1.038], [-8.308, -7.283, 3.116], [-10.385, -8.88, 3.116], [-4.154, -7.283, 3.116], [-6.231, -8.88, 3.116], [-4.154, -1.363, 3.116], [-6.231, -2.96, 3.116], [-8.308, -1.363, 3.116], [-2.077, -2.96, 3.116], [-8.308, -5.92, 5.193], [-10.385, -10.478, 5.193], [-4.154, -5.92, 5.193], [-6.231, -10.478, 5.193], [-4.154, 0.0, 5.193], [-6.231, -4.557, 5.193], [-8.308, 0.0, 5.193], [-2.077, -4.557, 5.193], [-4.152, -7.322, 7.152], [-8.288, -7.316, 7.178], [-8.29, -1.41, 7.215], [-10.372, -8.862, 7.241], [-6.204, -8.877, 7.27], [-2.096, -2.942, 7.284], [-6.251, -3.055, 7.342], [-4.187, -1.3, 7.475], [-4.336, -6.112, 9.243], [-8.197, -0.081, 9.274], [-8.323, -6.12, 9.314], [-2.165, -4.719, 9.277], [-10.44, -10.347, 9.358], [-8.226, -11.406, 9.464], [-6.017, -10.347, 9.454], [-6.365, -4.593, 9.504], [-4.262, -2.825, 10.368], [-8.126, -1.341, 11.402], [-8.721, -7.348, 11.596], [-4.242, -6.721, 11.641], [-11.101, -9.088, 11.633], [-5.695, -10.265, 11.963], [-3.79, -0.232, 11.904], [-2.015, -4.691, 11.984], [-12.034, -11.263, 12.866], [-5.974, -1.685, 13.085], [-6.335, -7.447, 13.031], [-1.592, -1.267, 13.781], [-8.846, -9.938, 13.929], [-4.024, -5.378, 14.427], [-8.326, -5.52, 14.61], [-4.672, -9.209, 14.809], [-7.05, 0.037, 15.062], [-10.319, -7.705, 15.387], [-1.992, -3.528, 15.787], [-6.184, -4.005, 15.854], [-6.906, -11.035, 15.961], [-4.738, -1.52, 16.433], [-2.666, -7.206, 17.565], [-6.63, -5.478, 17.579], [-9.228, -4.958, 17.57], [-6.02, -9.717, 17.681], [-5.055, -7.458, 17.704], [-8.129, -7.874, 17.665], [-8.175, -2.362, 17.659], [-11.473, -10.167, 17.871], [-3.753, -4.622, 18.02], [-3.257, 0.062, 18.547], [-5.573, -1.312, 19.179], [-7.83, -4.966, 19.546], [-9.877, -6.142, 19.585], [-3.586, -2.401, 19.575], [-9.671, -10.912, 19.649], [-5.802, -3.692, 19.574], [-9.869, -8.513, 19.691], [-5.631, -8.528, 19.729], [-5.762, -6.139, 19.682], [-3.626, -7.289, 19.712], [-1.52, -1.339, 19.698], [-5.547, -10.869, 19.753], [-7.683, -9.71, 19.737], [-1.537, -3.738, 19.675], [-7.662, -0.271, 19.744], [-4.987, -7.316, 21.76], [-9.146, -4.945, 21.694], [-4.986, -2.518, 21.609], [-0.796, -0.203, 21.774], [-9.101, -9.688, 21.736], [-3.531, -9.672, 21.622], [-7.77, -7.3, 21.537], [-3.629, -4.89, 21.594], [-7.699, -2.568, 21.491], [-3.556, -0.212, 21.648], [-6.394, -4.957, 21.701], [-2.159, -2.58, 21.737], [-6.271, -0.208, 21.746], [-6.29, -9.657, 21.806], [-10.56, -7.218, 21.748], [-3.591, -7.286, 23.786], [-7.75, -4.928, 23.727], [-3.586, -2.569, 23.72], [-7.712, -0.206, 23.765], [-7.727, -9.666, 23.779], [-5.67, -6.109, 23.762], [-1.502, -3.753, 23.756], [-5.646, -1.391, 23.742], [-5.641, -10.862, 23.81], [-9.814, -8.481, 23.751], [-5.649, -8.476, 23.812], [-9.812, -6.107, 23.771], [-5.662, -3.742, 23.699], [-1.489, -1.392, 23.78], [-9.792, -10.859, 23.789], [-3.559, -9.67, 25.236], [-7.745, -7.301, 25.201], [-3.587, -4.919, 25.214], [-7.716, -2.576, 25.186], [-3.565, -0.22, 25.232], [-4.962, -7.296, 26.031], [-9.114, -4.93, 26.04], [-4.957, -2.576, 26.004], [-0.786, -0.213, 26.021], [-9.11, -9.673, 26.025], [-6.349, -4.943, 26.836], [-2.171, -2.589, 26.857], [-6.328, -0.21, 26.848], [-6.341, -9.673, 26.826], [-10.494, -7.28, 26.852], [-4.261, -8.48, 28.257], [-8.417, -6.117, 28.32], [-4.252, -3.758, 28.286], [-8.403, -1.392, 28.263], [-8.406, -10.859, 28.307], [-4.258, -6.12, 28.292], [-8.415, -3.761, 28.312], [-4.257, -1.398, 28.273], [-4.257, -10.861, 28.284], [-8.409, -8.487, 28.269], [-6.333, -7.298, 28.299], [-2.177, -4.942, 28.355], [-6.322, -2.589, 28.276], [-2.176, -0.21, 28.266], [-10.481, -9.669, 28.264], [-3.547, -9.612, 30.26], [-7.739, -7.33, 30.303], [-3.624, -4.935, 30.343], [-7.68, -2.553, 30.285], [-3.533, -0.283, 30.299], [-6.312, -0.188, 30.497], [-6.336, -9.694, 30.435], [-10.486, -7.264, 30.537], [-6.345, -4.949, 30.495], [-2.169, -2.61, 30.559], [-4.905, -7.316, 30.33], [-9.096, -4.91, 30.404], [-4.939, -2.587, 30.316], [-0.812, -0.261, 30.278], [-9.142, -9.633, 30.316]]}}], "notes_on_the_results": {"notes": ["at electron barriers under 0.17 eV the Fermi level is inside r²SCAN's own conduction band, whose electrons may hold the barrier up", "in its cell the two crystals have mixed, so the interface isn't abrupt: the barrier there is that of the mixed layer found, and not of the contact's own crystal and face, and the interface energy includes the heat of that reaction, as far as this thin cell and short search let it go", "the search could add or remove atoms at the chemical potentials given, as if from a reservoir, and the interface energy includes what that gained; had the two crystals been their only source, with pure elements left over or the alloy's proportions shifted, the same cells would give −1.11 J/m², or less if those elements reacted in turn", "the calculated gap is 0.2 to 0.4 eV narrower than the measured one"]}, "run_times": ["structure search with the learned potential PET-MAD (239 atoms): 1,365 s on 16 vCPUs (AMD EPYC).", "r²SCAN relaxation in our DFT code (239 atoms): 585 s on 60 vCPUs (AMD EPYC).", "r²SCAN single point in our DFT code (239 atoms): 1,474 s on 60 vCPUs (AMD EPYC)."]}